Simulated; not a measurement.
{"formula": "Rb2PbCe2S6", "space_group": "C2/m", "property": "refractive index and optical absorption", "method": {"name": "r²SCAN+rVV10 by independent particles, moved to HSE06's gap, without excitons, local fields, phonons or spin–orbit coupling", "program": "dft", "known_error": "In our tests on 54 crystals with direct gaps over 1.2 eV, it missed the refractive index measured below the gap by 3% on average, while Abbe numbers were about a quarter too high, and absorption near the edge was often only half the measured."}, "notes": ["If p, d or f levels of Pb form a band edge, spin–orbit coupling mixes them, which can brighten a weak or forbidden transition, though not one that parity forbids, and can shrink the spread between polarisations. r²SCAN+rVV10 misplaces the f levels of Ce, so the transitions from or to them are unreliable.", "The onsets share the error of HSE06's gap. In our three tests on gaps that end in an empty f level, HSE06 without spin–orbit coupling lay 0 to 1.1 eV above the measured optical gap.", "Coordinates of k are in the reciprocal axes of the conventional cell.", "The remaining notes are on the crystal's structure and ground state.", "r²SCAN leaves the 4f electron of trivalent Ce at the Fermi level, which can make an insulator a metal. A partly filled 4f shell has several states in r²SCAN, and a calculation can end in one that is up to 0.1 eV per atom above the lowest."], "caution": "Some of these results are doubtful; see the notes after them.", "structure": {"cell": {"a": 7.142, "b": 12.464, "c": 7.954, "beta": 106.05}, "sites": [["Rb", "4g", 0, 0.1581, 0], ["Pb", "2c", 0, 0, 0.5], ["Ce", "4h", 0, 0.3345, 0.5], ["S", "4i", 0.2972, 0, 0.3059], ["S", "8j", 0.2361, 0.1801, 0.6918]], "relaxed_in": "r²SCAN+rVV10", "starting_structure": "a calculated one from the Alexandria database"}, "values": {"refractive_index_at_long_wavelengths": 2.36, "electronic_permittivity": 5.59, "refractive_index_at_589_nm": 2.75, "refractive_index_at_589_nm_by_polarisation": {"perpendicular to the ab plane": 2.31, "along a": 2.93, "along b": 2.96}, "birefringence_at_long_wavelengths": 0.31, "birefringence_at_589_nm": 0.649, "abbe_number": null, "onset_of_direct_absorption_at_1_per_μm_eV": 2.07, "onset_above_band_gap_eV": 0.19, "onset_of_direct_absorption_at_10_per_μm_eV": 2.59, "direct_absorption_at_589_nm_per_μm": 1.8, "efficiency_of_an_ideal_solar_cell_0.5_μm_thick_by_direct_absorption_percent": 18.2}, "ground_state": {"method": "r²SCAN+rVV10", "program": "dft", "energy_above_hull_meV_per_atom": 41, "magnetic_order": "none"}, "notes_on_the_results": {"notes": ["Every transition is moved up by 0.84 eV, which makes the least direct gap 1.90 eV, as in HSE06. The band gap in HSE06 is 1.88 eV, and without phonons nothing is absorbed between the two.", "The transition across r²SCAN+rVV10's least direct gap, at a point near k = (0.03, 0.24, 0.04), is forbidden or nearly so: its Kane energy 2|p|²/m is under 0.01 eV. The first transition at that point whose mean Kane energy is 1 eV or more lies 2.83 eV higher.", "Some polarisation reaches 1 per μm at 2.05 eV, and at 2.57 eV all of them do, a spread of 0.51 eV. The first polarisation lies along a and the last perpendicular to the ab plane, 88° apart.", "Up to 9 eV, the mean ε₂, smoothed by 0.1 eV, has peaks of 5.5 at 2.7 eV, 3.8 at 4.7 eV, 9.7 at 5.8 eV and 5.0 at 8.5 eV.", "Light of 589 nm lies above the direct gap, so the index there is the real part of a complex one, which we haven't tested and which can change fast with the wavelength. The mean index rises by 0.7357 from 656 to 486 nm, for an Abbe number of 2.4, which doesn't count, since the crystal absorbs at or near those wavelengths.", "Sunlight (AM1.5G) offers 17.4 mA/cm² above the band gap of 1.88 eV, of which a film 500 nm thick on a mirror, with no reflection at its front, absorbs 12.5. With only the radiative loss of a perfect absorber with that gap, a film's efficiency would be 18.2%.", "Spin–orbit coupling, which is left out, narrows the least direct gap by 0.14 eV, and may move the onsets by as much.", "The remaining notes are on the crystal's structure and ground state.", "Spin–orbit coupling narrows the gap in r²SCAN+rVV10 little, if at all. In our tests on such compounds of Pb, Bi or Po, that gap was typically 20 to 30% narrower than HSE06's, which may itself be too wide.", "Its Ce comes out tetravalent, with no moment, which is doubtful in a compound without N, O, F or Cl: in our tests Ce was trivalent in all 30 such compounds that had a gap and a measured structure, though most of their formulas ask for that. So the real crystal, if it exists, may have moments on Ce, and then a narrower gap or none, whatever the method's usual error."]}, "run_times": {"this_property": ["HSE06 single point with band energies (11 atoms, 48 k-points, bands at 4 k-points): 2.5 min on 16 vCPUs (AMD EPYC).", "r²SCAN+rVV10 single point with independent-particle optics (11 atoms, 60 k-points, 30-point k-mesh for the optics, 130 bands, k·p interpolation between the k-points): 2.0 min on 4 vCPUs (Intel Xeon).", "r²SCAN+rVV10 single point with independent-particle optics (11 atoms, 60 k-points, 1 k-point for the optics, 42 empty bands): 40 s on 4 vCPUs (AMD EPYC).", "Together these used 51 vCPU-minutes."]}}